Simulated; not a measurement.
{"formula": "Ca4Pt2Ag", "space_group": "R-3m", "property": "plasma frequency and Fermi velocity", "method": {"name": "r²SCAN", "program": "The DFT code and BoltzTraP2 26.3.1", "known_error": "In our tests on 28 metals, its plasma frequencies missed the measured ones by 13% in the median and were mostly too high, most of all in the magnets Fe and FeSn, at 1.7 and 2.6 times the measured."}, "notes": ["BoltzTraP2 interpolated the bands from 132 irreducible k-points. The sums over the Fermi surface are at 300 K, without spin–orbit coupling. The plasma frequency is Drude's, unscreened. All electrons are taken to have one mean free path λ, which isn't calculated. Correlations that make electrons heavier are left out."], "structure": {"cell": {"a": 4.98, "c": 24.184}, "sites": [["Ca", "6c", 0, 0, 0.128], ["Ca", "6c", 0, 0, 0.379], ["Pt", "6c", 0, 0, 0.2522], ["Ag", "3a", 0, 0, 0]], "relaxed_in": "r²SCAN", "starting_structure": "a calculated one from the Alexandria database"}, "values": {"plasma_frequency_eV": 3.44, "rms_fermi_velocity_1e5_m_per_s": 5.44, "resistivity_times_mean_free_path_1e-16_ohm_m2": 23.3, "lowest_plasma_frequency_eV": 3.3, "highest_plasma_frequency_eV": 3.5, "resistivity_times_mean_free_path_along_best_axis_1e-16_ohm_m2": 22.3, "resistivity_times_mean_free_path_along_worst_axis_1e-16_ohm_m2": 25.6}, "ground_state": {"method": "r²SCAN", "program": "dft", "energy_above_hull_meV_per_atom": 21, "magnetic_order": "none"}, "notes_on_the_results": {"notes": ["The plasma frequency is 3.50 eV in the ab plane and 3.30 along c, with a root mean square of 3.44. On their own k-mesh, these sums have 0.38 states per eV and atom at the Fermi level.", "The resistivity times λ is 22.3 × 10⁻¹⁶ Ω m² in the ab plane and 25.6 along c, with a harmonic mean of 23.3."]}, "run_times": {"this_property": ["r²SCAN single point with band energies, 2 runs (7 atoms, 256 k-points): 15 s (bands at 58 k-points) and 20 s (bands at 132 k-points) on 4 vCPUs (AMD EPYC).", "r²SCAN single point with band energies (7 atoms, 256 k-points, bands at 320 k-points): 9 s on 16 vCPUs (AMD EPYC).", "BoltzTraP2, band interpolation and Boltzmann transport, 2 runs (7 atoms, 4 bands): 5 s (58 irreducible k-points) and 5 s (132 irreducible k-points) on 4 vCPUs (AMD EPYC).", "Together these used 5.4 vCPU-minutes."]}}